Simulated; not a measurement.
{"formula": "Nb2FeCo3", "space_group": "P6_3/mmc", "property": "orbital make-up of the electronic states", "method": {"name": "r²SCAN, with Löwdin's projections of the states", "program": "our DFT code", "known_error": "In our tests on 61 crystals, our DFT code and VASP agreed within 0.05 eV on a centre and 1 point on a share nine times in ten, but another choice of orbitals often changes a share by 10 to 60% of itself, and typically moves a centre by 0.1 eV, or by 0.3 for an early metal's d and 0.7 for a metal's p."}, "notes": ["Our DFT code projects the states on free atoms' orbitals, made orthogonal by Löwdin's method, and our own script averages over energy, so counts and shares are approximate.", "A shell's centre is the mean energy of the middle 80% of its filled states, over all its element's atoms, and its marks are the means around their 10% and 90% points. Its count includes its share of the bonds, so a formally empty shell has one too.", "Energies are from the Fermi level, and states are counted down to −12 eV, or −17 for Nb 4d. A shell may have gaps between its marks, so its centre is a mean and needn't be a level. Weight in a distant band can pull a mark far out, and the centre too.", "Densities of states are of both spins, and are converged to about 5%, except beside narrow peaks and in dips. Those at the Fermi level are averaged over about 0.1 eV, so beside a steep edge they take in its tail.", "The rest of the states lies in shells that aren't named, such as most elements' outer s, or in no orbital, as between the atoms. Most metals' empty p shells aren't projected on, so their neighbours' counts and shares take in part of that weight.", "The remaining notes are on the crystal's structure and ground state.", "r²SCAN puts the magnetic metals Cr, Fe and Co too low in energy beside many of their compounds, so one that has been made can seem unstable, most of all where that element is among its competing phases.", "r²SCAN can give a metal moments that are too large, or that the real one lacks, and can choose the wrong order."], "caution": "The crystal's structure or ground state is in some doubt; see the notes after the results.", "values": {"filled_shells": {"Nb 4d": {"electrons_per_atom": 4.4, "centre_eV": -2.45, "lower_mark_eV": -4.9, "upper_mark_eV": -0.4}, "Fe 3d": {"electrons_per_atom": 6.7, "centre_eV": -3.15, "lower_mark_eV": -4.9, "upper_mark_eV": -1.2}, "Co 3d": {"electrons_per_atom": 7.8, "centre_eV": -2.59, "lower_mark_eV": -4.4, "upper_mark_eV": -0.8}}, "states_at_the_fermi_level_per_eV_per_atom": 1.11, "mean_states_per_eV_per_atom_in_ranges_from_the_fermi_level": {"−1.5 to 0 eV": 1.04, "−0.3 to 0 eV": 1.09, "0 to 0.3 eV": 1.04, "0 to 1.5 eV": 1.09}, "shares_at_the_fermi_level_percent": {"Co 3d": 43, "Nb 4d": 39, "Fe 3d": 7, "the rest": 11}, "states_at_the_fermi_level_per_eV_per_atom_of_its_element": {"Nb 4d": 1.31, "Fe 3d": 0.44, "Co 3d": 0.96}}, "structure": {"cell": {"a": 4.888, "c": 7.613}, "sites": [["Nb", "4f", "1/3", "2/3", 0.0549], ["Fe", "2a", 0, 0, 0], ["Co", "6h", 0.8298, 0.6596, 0.25]], "relaxed_in": "r²SCAN", "starting_structure": "a calculated one from the Materials Project"}, "ground_state": {"method": "r²SCAN", "program": "our DFT code", "energy_above_hull_meV_per_atom": 86, "magnetic_order": "antiferromagnetic"}, "notes_on_the_results": {"notes": ["Within 1.5 eV of the Fermi level the density of states, per eV and atom and averaged over about 0.1 eV, is highest (1.38) at −0.80 eV. Within 1.5 eV of the Fermi level it is lowest (0.76) at −0.50 eV.", "The remaining notes are on the crystal's structure and ground state.", "In its magnetic order, a distortion strains the crystal by up to 1.0% and shifts atoms by up to 0.02 Å, which is averaged out in the structure that is given."]}, "run_times": {"this_property": ["Our DFT code, r²SCAN single point with density of states (24 atoms, 160 k-points, 1,008-point k-mesh for the density of states, spin-polarised): 2.8 min on 16 vCPUs (AMD EPYC)."]}}